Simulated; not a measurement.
{"formula": "CuCoFeF6", "space_group": "P4_2nm", "property": "magnetic ground state among collinear orders", "method": {"name": "r²SCAN+U (U = 2.3 eV on Co and 2.5 eV on Fe)", "program": "dft", "known_error": "On oxides and halides with a U in our tests, it told rightly whether a magnet has a net moment or is an antiferromagnet in 158 of 184, missed measured ordered moments by 0.3 μB on average, and gave an order to 10 of 11 that really have none. Its competing phases and elements may have used any of our builds. Put on one zero, their energies agreed within 0.13 meV per atom in nine of ten, but about one magnetic run in fifty ended in another state."}, "notes": ["The moments are spins alone, and a site's is that within a sphere whose radius is about 0.4 of its atom's shortest bond.", "A label such as F2 counts that element's sites, in the structure's order."], "caution": "Some of these results are doubtful; see the notes after them.", "structure": {"cell": {"a": 4.631, "c": 9.775}, "sites": [["Cu", "2a", 0, 0, 0], ["Co", "2a", 0, 0, 0.3337], ["Fe", "2a", 0, 0, 0.6667], ["F", "4c", 0.1983, 0.1983, 0.1699], ["F", "4c", 0.2036, 0.2036, 0.4985], ["F", "4c", 0.1984, 0.1984, 0.8316]], "relaxed_in": "r²SCAN+U (U = 2.3 eV on Co and 2.5 eV on Fe)", "starting_structure": "a calculated one from the Alexandria database"}, "values": {"magnetic_order": "ferrimagnetic", "kind_of_order_is_decided_in_this_method": false, "net_moment_μB_per_formula_unit": 2.0, "magnetisation_T": 0.22, "site_moments_μB": {"Cu": 0.69, "Co": -2.6, "Fe": 3.55, "F2": 0.05}, "list_of_orders": [{"order": "the ground state's order (spins opposed in none of the Cu–Fe pairs at 3.26 Å, all of the Co–Fe pairs at 3.27 Å, all of the Co–Cu pairs at 3.27 Å, all at 3.65 Å and none of the Cu–Cu pairs at 4.63 Å)", "energy_meV_per_magnetic_atom": -15.3}, {"order": "spins opposed in none of the Cu–Fe pairs at 3.26 Å, all of the Co–Fe pairs at 3.27 Å, none of the Co–Cu pairs at 3.27 Å, half at 3.65 Å and all of the Cu–Cu pairs at 4.63 Å", "energy_meV_per_magnetic_atom": -15.2}, {"order": "spins opposed in none of the Cu–Fe pairs at 3.26 Å, none of the Co–Fe pairs at 3.27 Å, none of the Co–Cu pairs at 3.27 Å, all at 3.65 Å and none of the Cu–Cu pairs at 4.63 Å", "energy_meV_per_magnetic_atom": -10.5}, {"order": "spins opposed in all of the Cu–Fe pairs at 3.26 Å, all of the Co–Fe pairs at 3.27 Å, all of the Co–Cu pairs at 3.27 Å, half at 3.65 Å and all of the Cu–Cu pairs at 4.63 Å", "energy_meV_per_magnetic_atom": -3.9}, {"order": "parallel spins", "energy_meV_per_magnetic_atom": 0}, {"order": "Cu and Co opposed to Fe (spins opposed in all of the Cu–Fe pairs at 3.26 Å, all of the Co–Fe pairs at 3.27 Å, none of the Co–Cu pairs at 3.27 Å, none at 3.65 Å and none of the Cu–Cu pairs at 4.63 Å)", "energy_meV_per_magnetic_atom": 12.2}, {"order": "Co and Fe opposed to Cu (spins opposed in all of the Cu–Fe pairs at 3.26 Å, none of the Co–Fe pairs at 3.27 Å, all of the Co–Cu pairs at 3.27 Å, all at 3.65 Å and none of the Cu–Cu pairs at 4.63 Å)", "energy_meV_per_magnetic_atom": 13.7}]}, "ground_state": {"method": "r²SCAN+U", "program": "dft", "energy_above_hull_meV_per_atom": 27}, "notes_on_the_results": {"notes": ["By their coarse meshes of k-points, the list's energies can be several meV off.", "The magnetic order is undecided, since the lowest states are too close to rank with confidence. One of them has opposed spins and no net moment, and the values are for another. Spins are opposed in all of the Co–Fe pairs at 3.26 Å and in none of the Cu–Fe pairs at 3.26 Å.", "This is the lowest state found from 29 collinear starts. The list's distances and energies, per Cu or Co or Fe atom, are from rougher runs with fewer k-points, on the structure relaxed from parallel spins. With the two compared states relaxed and with the full k-points, this state lies 15.7 meV per Cu or Co or Fe atom below parallel spins. The list leaves out further states, from −7.6 up. In the list, the states at +12.2 and +13.7 are metals.", "The electrons with a U may settle in several states, and this is the lowest that a search found in this cell. A run that starts from free atoms' orbitals, with high parallel spins, ends instead in another insulating state. That lies 11 meV per atom above the lowest state that a search of the orbitals finds, with both on a starting guess that a learned potential had relaxed and DFT hadn't.", "The crystal has moments on Cu, which has no U, and in our tests on such compounds so narrow a gap in r²SCAN+U was typically a seventh of HSE06's."]}}